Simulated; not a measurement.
{"formula": "Ra2Fe(HP2O7)(P2O7)", "space_group": "P1", "property": "Bader charges", "method": {"name": "r²SCAN+U (U = 2.5 eV on Fe), with Bader's analysis of the density", "program": "our DFT code", "known_error": "In our tests on over 100 crystals, our DFT code's and VASP's mean charges of an element differed by 0.01 e in the median, and by about 0.3 e at most, in perchlorates, where our DFT code's match a calculation with all the electrons."}, "notes": ["Sites are numbered by element in the order of the structure's list, and are given only where an element's atoms differ by 0.05 e or more.", "A Bader charge is not an oxidation state: in a salt it's usually smaller, and in an alloy it also counts how the atoms share the space.", "Our own script averages the atoms' charges, and gives any maximum of the density on a bond between two like atoms of a non-metal or metalloid to those atoms.", "The values leave out spin–orbit coupling.", "The remaining notes are on the crystal's structure and ground state.", "Nearly all the compounds of Ra from which the hull is built are copies of like elements' compounds, so a missing competing phase is likelier than usual.", "In our tests on oxides, the gap in r²SCAN with a U missed measured ones by 0.5 eV on average, and was about as often too wide as too narrow.", "r²SCAN+U can choose the wrong magnetic order, or give one to a crystal that really has none."], "caution": "The crystal's structure or ground state is in some doubt; see the notes after the results.", "values": {"mean_charges_e": {"Ra": 1.75, "Fe": 2.06, "H": 0.69, "P": 3.87, "O": -1.55}, "charges_of_unlike_sites_e": {"O1": -1.51, "O2": -1.52, "O3": -1.53, "O4": -1.53, "O5": -1.58, "O6": -1.58, "O7": -1.61, "O8": -1.61, "O9": -1.58, "O10": -1.57, "O11": -1.53, "O12": -1.52, "O13": -1.53, "O14": -1.54}, "mean_basin_volumes_Å3": {"Ra": 28.4, "Fe": 7.4, "H": 1.2, "P": 2.8, "O": 15.6}}, "structure": {"cell": {"a": 4.885, "b": 7.776, "c": 8.738, "alpha": 108.3, "beta": 97.16, "gamma": 105.78}, "sites": [["Ra", "1a", 0, 0, 0], ["Ra", "1a", 0.3131, 0.9452, 0.4819], ["Fe", "1a", 0.1514, 0.468, 0.7342], ["H", "1a", 0.1849, 0.4903, 0.2272], ["P", "1a", 0.5346, 0.6346, 0.1083], ["P", "1a", 0.6055, 0.2876, 0.8768], ["P", "1a", 0.7025, 0.648, 0.5965], ["P", "1a", 0.7794, 0.2984, 0.3613], ["O", "1a", 0.3158, 0.6173, 0.2225], ["O", "1a", 0.383, 0.5991, 0.606], ["O", "1a", 0.4108, 0.6696, 0.9561], ["O", "1a", 0.4138, 0.3103, 0.7374], ["O", "1a", 0.4894, 0.143, 0.2716], ["O", "1a", 0.4959, 0.0868, 0.8773], ["O", "1a", 0.5688, 0.4261, 0.049], ["O", "1a", 0.7302, 0.506, 0.4256], ["O", "1a", 0.8118, 0.8484, 0.594], ["O", "1a", 0.818, 0.7887, 0.2054], ["O", "1a", 0.8953, 0.6286, 0.7381], ["O", "1a", 0.898, 0.2671, 0.5193], ["O", "1a", 0.9267, 0.3429, 0.8726], ["O", "1a", 0.9934, 0.3203, 0.2521]], "relaxed_in": "r²SCAN+U (U = 2.5 eV on Fe)", "starting_structure": "a guess, made by putting other elements into another crystal's structure, with its cell estimated from like compounds, by learned potentials and a fit to DFT's volumes"}, "ground_state": {"method": "r²SCAN+U", "program": "our DFT code", "energy_above_hull_meV_per_atom": 0, "magnetic_order": "antiferromagnetic"}, "notes_on_the_results": {"notes": ["The remaining notes are on the crystal's structure and ground state.", "The crystal's relaxation moved far from the starting structure."]}, "run_times": {"this_property": ["Our DFT code, r²SCAN+U single point with Bader charges (44 atoms, 80 k-points, spin-polarised): 4.2 min on 16 vCPUs (Intel Xeon)."]}}